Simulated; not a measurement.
{"formula": "CaLa5In4", "space_group": "P4/mmm", "property": "altermagnetism and spin splitting", "method": {"name": "r²SCAN", "program": "dft", "known_error": "Its classing of a given order agreed with a second analysis for all 137 antiferromagnets in our tests, so it is as sure as the calculated order and structure."}, "notes": ["In the calculated order, spins are parallel out to 3.99 Å, and opposed in all of the La2–La2 pairs at 5.08 Å and in none at 5.65 Å. An element's sites are numbered as they come in the structure. The real crystal's pattern can be another.", "The remaining notes are on the crystal's structure and ground state.", "r²SCAN can give a metal moments that are too large, or that the real one lacks, and can choose the wrong order."], "values": {"is_altermagnet": false, "largest_spin_moment_within_a_sphere_μB": 0.34}, "structure": {"cell": {"a": 3.992, "c": 20.632}, "sites": [["Ca", "1a", 0, 0, 0], ["La", "1d", 0.5, 0.5, 0.5], ["La", "2h", 0.5, 0.5, 0.123], ["La", "2h", 0.5, 0.5, 0.3106], ["In", "2g", 0, 0, 0.2131], ["In", "2g", 0, 0, 0.4054]], "relaxed_in": "r²SCAN", "starting_structure": "a calculated one from the Alexandria database"}, "ground_state": {"method": "r²SCAN", "program": "dft", "energy_above_hull_meV_per_atom": 94, "magnetic_order": "antiferromagnetic"}, "notes_on_the_results": {"notes": ["It isn't an altermagnet, since an inversion takes one spin's atoms to the other's, which makes the two spins' bands the same at every k-point. None of the orders that were searched is one."]}}